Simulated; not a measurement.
{"formula": "Cs2K5O2Br3", "space_group": "I4/mmm", "property": "band gap", "method": {"name": "HSE06, without phonons or spin–orbit coupling, but for the values that name the coupling", "program": "dft", "known_error": "In our tests on 150 semiconductors to which it gave 1 to 4 eV, HSE06 missed the measured gap by 0.3 eV on average, and was up to about 1 eV too narrow in ionic ones."}, "values": {"band_gap_eV": 2.41, "gap_type": "direct", "valence_top_at": "Γ", "conduction_bottom_at": "Γ", "least_direct_gap_eV": 2.41, "band_gap_with_spin_orbit_eV": 2.41}, "structure": {"cell": {"a": 5.203, "c": 27.815}, "sites": [["Cs", "4e", 0, 0, 0.191], ["K", "2a", 0, 0, 0], ["K", "8g", 0, 0.5, 0.0909], ["O", "4e", 0, 0, 0.0933], ["Br", "2b", 0, 0, 0.5], ["Br", "4e", 0, 0, 0.3284]], "relaxed_in": "r²SCAN+rVV10", "starting_structure": "a calculated one from the Alexandria database"}, "ground_state": {"method": "r²SCAN+rVV10", "program": "dft", "energy_above_hull_meV_per_atom": 0, "band_gap_eV": 1.53, "magnetic_order": "none"}, "notes_on_the_results": {"notes": ["Spin–orbit coupling doesn't change the gap in r²SCAN on this structure, and so is taken not to change HSE06's."]}, "run_times": {"this_property": ["HSE06 single point with band energies (12 atoms, 25 k-points, bands at 4 k-points): 14 s on 16 vCPUs (AMD EPYC).", "r²SCAN single point, 2 runs (12 atoms): 7 s (25 k-points) and 12 s (100 k-points) on 4 vCPUs (Intel Xeon 6975P-C).", "r²SCAN single point with band energies (12 atoms, 25 k-points, bands at 29 k-points): 3 s on one H100 GPU.", "r²SCAN single point with band energies (12 atoms, 25 k-points, bands at 3 k-points): 7 s on 4 vCPUs (Intel Xeon 6975P-C).", "r²SCAN+SOC single point with band energies (12 atoms, 25 k-points, with a search for the band edges over many further k-points): 9 s on 16 vCPUs (Intel Xeon).", "Together these used 7.9 vCPU-minutes and 3 s of an H100.", "Of these, the runs added for a study of the band edges with spin–orbit coupling (methods run: r²SCAN, r²SCAN+SOC) used 4.1 vCPU-minutes and 3 s of an H100.", "A calculation may also rest on runs that weren't added for it."]}}